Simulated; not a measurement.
{"series": "Reduction of Mo(V) with only water's ligands, at a net charge of q, to Mo(IV), with a proton for each electron", "what_changes": "the net charge q, by protons", "about": "These values are gathered from the members' own records, and the series may have further members that aren't given here. A pair of members is compared in the methods that have both. The methods disagree on it if two put it in opposite orders, each by more than any stated margin, and it's otherwise too close to tell if one is within that margin. Signs are counted likewise. A percentage is null where the mean size is within the margin. Agreement between methods doesn't show that they're right.", "quantities": [{"quantity": "standard potential against the hydrogen electrode, in V, with 12 outer waters", "methods_and_checks": ["Single points in def2-TZVPD and SMD water, with any CCSD(T) in a local approximation (DLPNO) and near its basis limit, on B3LYP-D4's structures and vibrations of the lowest forms that a learned potential proposed, at 25 °C. Any CCSD(T) has ωB97M-V's outer waters. All methods share their arrangements, which scatter by about 6 kJ/mol a solute, so small differences between members may be chance. Against 76 potentials that were measured, or follow from measured constants, ωB97M-V's values with 12 outer waters were 0.20 V off on average (34% of their mean size), with a mean error of +0.12. The other methods' average misses were: PBE0-D3(BJ) 0.19, r²SCAN-D4 0.31, CCSD(T) 0.08 (on 12). Between like-charged cases that differ only in the ion or the ligand, the 104 changes were off by 35% of their measured mean size, and 96% of the 83 of 0.2 V or more had the right sign. Within one oxidation state, the 46 changes were off by 14% of their measured mean size, and 100% of the 35 of 0.2 V or more had the right sign. The check of ωB97M-V, whose marks were 0.3 V, 50% and 85%, was passed."], "members": [{"member": "q = +2", "note": "[MoO(OH)(H₂O)₄]²⁺ + H⁺ + e⁻ ⇌ [MoO(H₂O)₅]²⁺. Its record lists a doubt.", "ωB97M-V": 0.18, "PBE0-D3(BJ)": -0.13, "r²SCAN-D4": -0.58}, {"member": "q = +1", "note": "[MoO(OH)₂(H₂O)₃]⁺ + H⁺ + e⁻ ⇌ [Mo(OH)₃(H₂O)₃]⁺.", "ωB97M-V": 0.0, "PBE0-D3(BJ)": -0.07, "r²SCAN-D4": -0.36}, {"member": "q = 0", "note": "[MoO(OH)₃(H₂O)] + H₂O + H⁺ + e⁻ ⇌ [Mo(OH)₄(H₂O)₂].", "ωB97M-V": -0.16, "PBE0-D3(BJ)": -0.37, "r²SCAN-D4": -0.54}, {"member": "q = −1", "note": "[MoO(OH)₄]⁻ + H₂O + H⁺ + e⁻ ⇌ [Mo(OH)₅(H₂O)]⁻.", "ωB97M-V": -0.38, "PBE0-D3(BJ)": -0.55, "r²SCAN-D4": -0.76}], "agreement": {"margin": 0.05, "all methods": {"on_each_member's_sign": {"agree": 2, "disagree": 1, "too_close_to_tell": 1}, "on_each_pair's_order": {"agree": 4, "disagree": 1, "too_close_to_tell": 1}}, "PBE0-D3(BJ) against ωB97M-V": {"on_each_member's_sign": {"agree": 2, "disagree": 1, "too_close_to_tell": 1}, "on_each_pair's_order": {"agree": 5, "disagree": 1}, "mean_difference": -0.19, "mean_absolute_difference_as_percent_of_the_mean_size": 105.6, "mean_absolute_difference_in_changes_between_members_as_percent_of_their_mean_size": 41.3}, "r²SCAN-D4 against ωB97M-V": {"on_each_member's_sign": {"agree": 2, "disagree": 1, "too_close_to_tell": 1}, "on_each_pair's_order": {"agree": 4, "disagree": 1, "too_close_to_tell": 1}, "mean_difference": -0.47, "mean_absolute_difference_as_percent_of_the_mean_size": 261.1, "mean_absolute_difference_in_changes_between_members_as_percent_of_their_mean_size": 65.2}}}, {"quantity": "standard potential against the hydrogen electrode, in V, with no outer waters", "methods_and_checks": ["Single points in def2-TZVPD and SMD water, with any CCSD(T) in a local approximation (DLPNO) and near its basis limit, on B3LYP-D4's structures and vibrations of the lowest forms that a learned potential proposed, at 25 °C. Each species' form was chosen by ωB97M-V, allowing for outer waters, and so needn't be its lowest without them, or in another method. Against 76 potentials that were measured, or follow from measured constants, ωB97M-V's values with no outer waters were 0.47 V off on average (83% of their mean size), with a mean error of +0.43. The other methods' average misses were: PBE0-D3(BJ) 0.36, r²SCAN-D4 0.27, LC-ωPBE-D3(BJ) 0.44, CCSD(T) 0.29 (on 12). Between like-charged cases that differ only in the ion or the ligand, the 104 changes were off by 29% of their measured mean size, and 99% of the 83 of 0.2 V or more had the right sign. Within one oxidation state, the 46 changes were off by 18% of their measured mean size, and 100% of the 35 of 0.2 V or more had the right sign. The check of ωB97M-V, whose marks were 0.3 V, 50% and 85%, was missed."], "members": [{"member": "q = +2", "note": "[MoO(OH)(H₂O)₄]²⁺ + H⁺ + e⁻ ⇌ [MoO(H₂O)₅]²⁺. Its record lists a doubt.", "ωB97M-V": 0.45, "PBE0-D3(BJ)": 0.18, "r²SCAN-D4": -0.25, "LC-ωPBE-D3(BJ)": 0.32}, {"member": "q = +1", "note": "[MoO(OH)₂(H₂O)₃]⁺ + H⁺ + e⁻ ⇌ [Mo(OH)₃(H₂O)₃]⁺.", "ωB97M-V": -0.08, "PBE0-D3(BJ)": -0.17, "r²SCAN-D4": -0.44, "LC-ωPBE-D3(BJ)": -0.02}, {"member": "q = 0", "note": "[MoO(OH)₃(H₂O)] + H₂O + H⁺ + e⁻ ⇌ [Mo(OH)₄(H₂O)₂].", "PBE0-D3(BJ)": -0.55, "r²SCAN-D4": -0.76, "LC-ωPBE-D3(BJ)": -0.38}, {"member": "q = −1", "note": "[MoO(OH)₄]⁻ + H₂O + H⁺ + e⁻ ⇌ [Mo(OH)₅(H₂O)]⁻.", "PBE0-D3(BJ)": -0.95, "r²SCAN-D4": -1.16, "LC-ωPBE-D3(BJ)": -0.76}]}]}